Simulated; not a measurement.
{"formula": "TiGe2", "space_group": "Fddd", "property": "vacancy", "of": {"defect": "Ti vacancy", "charge": 0}, "method": {"name": "r²SCAN supercell, relaxed in a fixed cell", "program": "dft", "known_error": "In 25 pure metals the vacancy's energy was 0.3 eV from the measured one on average and up to 1.1 eV off; no alloy or metallic compound was checked, and of magnetic compounds only two oxides, whose O vacancies were 0.3 and 0.9 eV too high."}, "notes": ["It is in a supercell of 48 atoms that repeats every 10.0 Å.", "In the compound the chemical potential of Ti is at most its element's, and wherever it is lower, the vacancy costs less by as much.", "The remaining notes are on the crystal's structure and ground state.", "A real form can lie above another if it is made at high pressure or temperature. DFT can also misrank two forms, as r²SCAN puts rutile above anatase, and hcp Co above bcc."], "caution": "The crystal's structure or ground state is in some doubt; see the notes after the results.", "structure": {"origin_choice": 2, "cell": {"a": 5.031, "b": 8.618, "c": 8.755}, "sites": [["Ti", "8a", 0.125, 0.125, 0.125], ["Ge", "16f", 0.125, 0.4572, 0.125]], "relaxed_in": "r²SCAN", "starting_structure": "a calculated one from the Materials Project"}, "values": {"formation_energy_with_its_atom_put_in_its_element_eV": 3.22, "the_same_with_no_atom_moved_eV": 3.44, "element_as": "ω-Ti (space group P6/mmm, lower in r²SCAN than its usual form)", "change_of_net_moment_muB": 0.0}, "ground_state": {"method": "r²SCAN", "program": "dft", "energy_above_hull_meV_per_atom": 48, "magnetic_order": "none"}, "notes_on_the_results": {"notes": ["Relaxing moves the nearest atoms: 10 Ge by up to 0.11 Å inwards.", "The final run's finer k-points lowered the vacancy's energy by 0.09 eV, which is included. A learned potential (PET-OMat) gave DFT its first guess, and found no other low minimum by pushing the atoms around this vacancy.", "The remaining notes are on the crystal's structure and ground state.", "Another structure of this formula, one built by analogy with a form of HfGe₂, in space group Cmcm, lies 10 meV per atom below the crystal."]}, "run_times": {"this_property": ["The learned potential PET-OMat, relaxations of a supercell with a vacancy (47 atoms, 1 defect position): 20 s on 16 vCPUs (Intel Xeon).", "r²SCAN relaxation in a fixed cell, 2 runs (3×3×3 k-mesh, 4 steps): 34 s (48 atoms) and 40 s (47 atoms) on 16 vCPUs (AMD EPYC).", "r²SCAN single point, 4 runs (47 atoms): from 26 s (3×3×3 k-mesh) to 2.1 min (6×6×6 k-mesh) on 16 vCPUs (AMD EPYC), summing to 4.0 min.", "r²SCAN single point, 2 runs (6 atoms): 8 s (6×6×6 k-mesh) and 22 s (12×12×12 k-mesh) on 4 vCPUs (AMD EPYC).", "Together these used 92 vCPU-minutes.", "Its runs, timed or not, include those on the perfect crystal, but not any shared ones behind its element's energy."]}}